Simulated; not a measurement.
{"formula": "Rb2LiScCl6", "space_group": "Fm-3m", "property": "band gap", "method": {"name": "HSE06, without phonons or spin–orbit coupling, but for the values that name the coupling", "program": "dft"}, "values": {"band_gap_eV": 5.35, "gap_type": "direct", "valence_top_at": "Γ", "conduction_bottom_at": "Γ", "least_direct_gap_eV": 5.35, "band_gap_with_spin_orbit_eV": 5.32}, "structure": {"cell": {"a": 10.005}, "sites": [["Rb", "8c", 0.25, 0.25, 0.25], ["Li", "4a", 0, 0, 0], ["Sc", "4b", 0.5, 0.5, 0.5], ["Cl", "24e", 0.2526, 0, 0]], "relaxed_in": "r²SCAN+rVV10", "starting_structure": "a calculated one from the Materials Project"}, "ground_state": {"method": "r²SCAN+rVV10", "program": "dft", "energy_above_hull_meV_per_atom": 0, "band_gap_eV": 4.22, "magnetic_order": "none"}, "notes_on_the_results": {"notes": ["The gap with spin–orbit coupling is HSE06's, less the 0.03 eV that the coupling takes from the gap in r²SCAN on this structure."], "on_the_method": {"known_error": "In our tests on ten ionic halides to which it gave 4 to 6 eV, HSE06 was 1.1 to 2.6 eV narrower than the measured band gap."}}, "run_times": {"this_property": ["HSE06 single point with band energies (10 atoms, 3×3×3 k-mesh, bands at 3 k-points): 7 s on 16 vCPUs (AMD EPYC).", "r²SCAN single point, 2 runs (10 atoms): 6 s (4×4×4 k-mesh) and 7 s (6×6×6 k-mesh) on 4 vCPUs (AMD EPYC).", "r²SCAN single point with band energies, 2 runs (10 atoms, 4×4×4 k-mesh): 6 s (bands at 2 k-points) and 8 s (bands at 20 k-points) on 4 vCPUs (AMD EPYC).", "r²SCAN+SOC single point with band energies (10 atoms, 4×4×4 k-mesh, with a search for the band edges over many further k-points): 8 s on 16 vCPUs (AMD EPYC).", "Together these used 5.8 vCPU-minutes.", "Of these, the runs added for a study of the band edges with spin–orbit coupling (methods run: r²SCAN, r²SCAN+SOC) used 3.9 vCPU-minutes.", "A calculation may also rest on runs that weren't added for it."]}}